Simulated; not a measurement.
{"material": "amorphous Si₀.₆Zr₀.₄O₁.₇₁N₀.₁₉ on GaN", "family": "amorphous insulators on GaN and silicon carbide", "design": {"channel": "GaN", "host": "Si", "guest": "Zr", "share": 0.4, "nitrogen": 0.1}, "what": "one periodic stack of amorphous Si₀.₆Zr₀.₄O₁.₇₁N₀.₁₉ and GaN(0001), with two interfaces", "formula": "Ga120Zr16H18N128O77Si24", "method": "Quenched from the melt with the learned potential PET-MAD, and partly relaxed in r²SCAN with the channel's inner planes held. The barriers use this stack's line-up, HSE06 edges for the channel, and dielectric-dependent PBE0 edges for the vibrating glass. The channel is two mirrored halves, whose backs are capped with hydrogen and face each other across a gap.", "check_against_measurements": {"summary": "Barriers for holes were compared with 18 photoemission values from three groups, mostly of simple oxides on GaN. A change of insulator within one group's values was 0.63 eV off, against 1.03 eV for predicting no change, but among the metal oxides alone it was hardly better than predicting no change. Barriers for electrons failed the same check (1.6 eV off, no better than no change), and oxynitrides, the interface's own dipole and the other properties are unchecked.", "properties": {"barrier for holes": {"bar": "missed, with an error in a change of 0.63 eV, where 0.5 was allowed and predicting no change gives 1.03", "least_change_taken_as_resolved": "0.65 eV"}}, "failed": {"barrier for electrons": "an error in a change of 1.63 eV, against a bar of 0.50 and 1.60 for predicting no change"}}, "known_limit": "Against 12 measured cases on GaN and SiC, ten of this method's conduction edges were within about 0.8 eV, as often high as low. MgO's was about 3 eV too low, and that of an oxide of Al and Ti 1.5 eV too high. So a change in the barrier for electrons between insulators was no better than predicting none.", "caveats": ["By our own rule, a cell is partly crystallised if its cations' strongest Bragg peak is over half a perfect crystal's. Glassy ones have 0.15 to 0.4 of it, and some lie between.", "The hybrid's gaps of these glasses can miss those of real films by about 2 eV either way. Silica's is 9.9 eV against a measured 8.9 (Afanas'ev and Stesmans, 2000), and MgO's barriers on GaN are 2.3 eV for holes and 0.1 for electrons, against a measured 1.2 and 2.8 (Supardan and colleagues, 2019)."], "against_photoemission": "This very pair wasn't compared. In the check's SiO₂ on GaN, the barrier for holes is within 0.1 eV of the median of 2 series of measurements (whose values span 1.2 eV). Nitrogen moves the valence edge, and this design may miss by another amount.", "quench_ps": 13.8, "partly_crystallised": false, "strongest_bragg_peak_of_the_cations": 0.205, "barriers_ev": {"electrons": 2.755, "holes": 0.723}, "r2scan_gap_at_one_k_point_ev": 1.506, "largest_force_left_ev_angstrom": 0.104, "structure_from_learned_potential": {"lattice_angstrom": [[9.567, 5.524, 0.0], [-9.567, 5.524, 0.0], [0.0, 0.0, 46.311]], "sites_fractional": [["Ga", 0.0011, 0.5046, 0.6076], ["Ga", 0.1718, 0.8354, 0.6058], ["Ga", 0.999, 0.0014, 0.6021], ["Ga", 0.1738, 0.3437, 0.6079], ["Ga", 0.3248, 0.6547, 0.6036], ["Ga", 0.3297, 0.1651, 0.6063], ["Ga", 0.504, 0.5035, 0.6064], ["Ga", 0.6648, 0.8299, 0.6076], ["Ga", 0.4969, 0.9981, 0.6016], ["Ga", 0.6723, 0.3371, 0.6088], ["Ga", 0.84, 0.673, 0.6061], ["Ga", 0.8304, 0.1622, 0.605], ["N", 0.1638, 0.6673, 0.591], ["N", 0.3319, 0.0025, 0.591], ["N", 0.1677, 0.1729, 0.5921], ["N", 0.3392, 0.4958, 0.5899], ["N", 0.4956, 0.8264, 0.5931], ["N", 0.5016, 0.3323, 0.5946], ["N", 0.6715, 0.6688, 0.5925], ["N", 0.8288, 0.9966, 0.5912], ["N", 0.6672, 0.1678, 0.5911], ["N", 0.8347, 0.5025, 0.5928], ["N", 0.0067, 0.8383, 0.5912], ["N", 0.9998, 0.334, 0.5945], ["Ga", 0.1655, 0.6666, 0.5495], ["Ga", 0.332, 0.0003, 0.5491], ["Ga", 0.1678, 0.1687, 0.5499], ["Ga", 0.334, 0.4984, 0.549], ["Ga", 0.4999, 0.8315, 0.5499], ["Ga", 0.5007, 0.3334, 0.5511], ["Ga", 0.6674, 0.6669, 0.5503], ["Ga", 0.8319, 0.9993, 0.5493], ["Ga", 0.6675, 0.1683, 0.5495], ["Ga", 0.8334, 0.4999, 0.5506], ["Ga", 0.0009, 0.8332, 0.5494], ["Ga", 0.0007, 0.334, 0.5508], ["N", 0.0, 0.5, 0.536], ["N", 0.1667, 0.8333, 0.536], ["N", 0.0, 0.0, 0.536], ["N", 0.1667, 0.3333, 0.536], ["N", 0.3333, 0.6667, 0.536], ["N", 0.3333, 0.1667, 0.536], ["N", 0.5, 0.5, 0.536], ["N", 0.6667, 0.8333, 0.536], ["N", 0.5, 0.0, 0.536], ["N", 0.6667, 0.3333, 0.536], ["N", 0.8333, 0.6667, 0.536], ["N", 0.8333, 0.1667, 0.536], ["Ga", 0.0, 0.5, 0.4937], ["Ga", 0.1667, 0.8333, 0.4937], ["Ga", 0.0, 0.0, 0.4937], ["Ga", 0.1667, 0.3333, 0.4937], ["Ga", 0.3333, 0.6667, 0.4937], ["Ga", 0.3333, 0.1667, 0.4937], ["Ga", 0.5, 0.5, 0.4937], ["Ga", 0.6667, 0.8333, 0.4937], ["Ga", 0.5, 0.0, 0.4937], ["Ga", 0.6667, 0.3333, 0.4937], ["Ga", 0.8333, 0.6667, 0.4937], ["Ga", 0.8333, 0.1667, 0.4937], ["N", 0.1667, 0.6667, 0.4799], ["N", 0.3333, 1.0, 0.4799], ["N", 0.1667, 0.1667, 0.4799], ["N", 0.3333, 0.5, 0.4799], ["N", 0.5, 0.8333, 0.4799], ["N", 0.5, 0.3333, 0.4799], ["N", 0.6667, 0.6667, 0.4799], ["N", 0.8333, 1.0, 0.4799], ["N", 0.6667, 0.1667, 0.4799], ["N", 0.8333, 0.5, 0.4799], ["N", 0.0, 0.8333, 0.4799], ["N", 1.0, 0.3333, 0.4799], ["Ga", 0.1667, 0.6667, 0.4376], ["Ga", 0.3333, 1.0, 0.4376], ["Ga", 0.1667, 0.1667, 0.4376], ["Ga", 0.3333, 0.5, 0.4376], ["Ga", 0.5, 0.8333, 0.4376], ["Ga", 0.5, 0.3333, 0.4376], ["Ga", 0.6667, 0.6667, 0.4376], ["Ga", 0.8333, 1.0, 0.4376], ["Ga", 0.6667, 0.1667, 0.4376], ["Ga", 0.8333, 0.5, 0.4376], ["Ga", 0.0, 0.8333, 0.4376], ["Ga", 1.0, 0.3333, 0.4376], ["N", 0.0, 0.5, 0.4238], ["N", 0.1667, 0.8333, 0.4238], ["N", 0.0, 0.0, 0.4238], ["N", 0.1667, 0.3333, 0.4238], ["N", 0.3333, 0.6667, 0.4238], ["N", 0.3333, 0.1667, 0.4238], ["N", 0.5, 0.5, 0.4238], ["N", 0.6667, 0.8333, 0.4238], ["N", 0.5, 0.0, 0.4238], ["N", 0.6667, 0.3333, 0.4238], ["N", 0.8333, 0.6667, 0.4238], ["N", 0.8333, 0.1667, 0.4238], ["Ga", 0.0, 0.5, 0.3815], ["Ga", 0.1667, 0.8333, 0.3815], ["Ga", 0.0, 0.0, 0.3815], ["Ga", 0.1667, 0.3333, 0.3815], ["Ga", 0.3333, 0.6667, 0.3815], ["Ga", 0.3333, 0.1667, 0.3815], ["Ga", 0.5, 0.5, 0.3815], ["Ga", 0.6667, 0.8333, 0.3815], ["Ga", 0.5, 0.0, 0.3815], ["Ga", 0.6667, 0.3333, 0.3815], ["Ga", 0.8333, 0.6667, 0.3815], ["Ga", 0.8333, 0.1667, 0.3815], ["N", 0.1667, 0.6667, 0.3677], ["N", 0.3333, 1.0, 0.3677], ["N", 0.1667, 0.1667, 0.3677], ["N", 0.3333, 0.5, 0.3677], ["N", 0.5, 0.8333, 0.3677], ["N", 0.5, 0.3333, 0.3677], ["N", 0.6667, 0.6667, 0.3677], ["N", 0.8333, 1.0, 0.3677], ["N", 0.6667, 0.1667, 0.3677], ["N", 0.8333, 0.5, 0.3677], ["N", 0.0, 0.8333, 0.3677], ["N", 1.0, 0.3333, 0.3677], ["H", 0.3333, 1.0, 0.3457], ["H", 0.1667, 0.1667, 0.3457], ["H", 0.3333, 0.5, 0.3457], ["H", 0.5, 0.8333, 0.3457], ["H", 0.6667, 0.6667, 0.3457], ["H", 0.6667, 0.1667, 0.3457], ["H", 0.8333, 0.5, 0.3457], ["H", 0.0, 0.8333, 0.3457], ["H", 1.0, 0.3333, 0.3457], ["Ga", 0.0042, 0.5095, 0.0003], ["Ga", 0.1741, 0.8387, 0.9992], ["Ga", 0.0029, 0.0081, 0.0041], ["Ga", 0.1587, 0.3268, 0.9993], ["Ga", 0.3376, 0.6677, 0.9989], ["Ga", 0.3377, 0.1667, 0.0032], ["Ga", 0.4927, 0.4946, 0.0012], ["Ga", 0.666, 0.8368, 0.0003], ["Ga", 0.5053, 0.0024, 0.0024], ["Ga", 0.6648, 0.332, 0.0037], ["Ga", 0.8283, 0.6665, 0.9987], ["Ga", 0.8352, 0.1787, 0.9985], ["N", 0.1734, 0.6728, 0.0131], ["N", 0.3363, 0.0005, 0.0157], ["N", 0.1712, 0.1681, 0.015], ["N", 0.3251, 0.4965, 0.0132], ["N", 0.4988, 0.8322, 0.0146], ["N", 0.4992, 0.3343, 0.0163], ["N", 0.6616, 0.6667, 0.0132], ["N", 0.8344, 0.0068, 0.0123], ["N", 0.6681, 0.1672, 0.016], ["N", 0.8348, 0.5052, 0.014], ["N", 0.0012, 0.8362, 0.0115], ["N", 0.0003, 0.3405, 0.014], ["Ga", 0.1682, 0.6675, 0.0557], ["Ga", 0.3337, 0.9996, 0.0569], ["Ga", 0.1682, 0.168, 0.0571], ["Ga", 0.3317, 0.4995, 0.0557], ["Ga", 0.499, 0.8326, 0.0564], ["Ga", 0.5, 0.3337, 0.0574], ["Ga", 0.666, 0.6664, 0.0557], ["Ga", 0.8324, 0.0013, 0.056], ["Ga", 0.667, 0.1665, 0.0571], ["Ga", 0.8343, 0.5011, 0.0562], ["Ga", 0.0005, 0.8326, 0.0557], ["Ga", 0.9999, 0.3343, 0.0558], ["N", 0.0, 0.5, 0.0699], ["N", 0.1667, 0.8333, 0.0699], ["N", 0.0, 0.0, 0.0699], ["N", 0.1667, 0.3333, 0.0699], ["N", 0.3333, 0.6667, 0.0699], ["N", 0.3333, 0.1667, 0.0699], ["N", 0.5, 0.5, 0.0699], ["N", 0.6667, 0.8333, 0.0699], ["N", 0.5, 0.0, 0.0699], ["N", 0.6667, 0.3333, 0.0699], ["N", 0.8333, 0.6667, 0.0699], ["N", 0.8333, 0.1667, 0.0699], ["Ga", 0.0, 0.5, 0.1122], ["Ga", 0.1667, 0.8333, 0.1122], ["Ga", 0.0, 0.0, 0.1122], ["Ga", 0.1667, 0.3333, 0.1122], ["Ga", 0.3333, 0.6667, 0.1122], ["Ga", 0.3333, 0.1667, 0.1122], ["Ga", 0.5, 0.5, 0.1122], ["Ga", 0.6667, 0.8333, 0.1122], ["Ga", 0.5, 0.0, 0.1122], ["Ga", 0.6667, 0.3333, 0.1122], ["Ga", 0.8333, 0.6667, 0.1122], ["Ga", 0.8333, 0.1667, 0.1122], ["N", 0.1667, 0.6667, 0.126], ["N", 0.3333, 1.0, 0.126], ["N", 0.1667, 0.1667, 0.126], ["N", 0.3333, 0.5, 0.126], ["N", 0.5, 0.8333, 0.126], ["N", 0.5, 0.3333, 0.126], ["N", 0.6667, 0.6667, 0.126], ["N", 0.8333, 1.0, 0.126], ["N", 0.6667, 0.1667, 0.126], ["N", 0.8333, 0.5, 0.126], ["N", 0.0, 0.8333, 0.126], ["N", 1.0, 0.3333, 0.126], ["Ga", 0.1667, 0.6667, 0.1682], ["Ga", 0.3333, 1.0, 0.1682], ["Ga", 0.1667, 0.1667, 0.1682], ["Ga", 0.3333, 0.5, 0.1682], ["Ga", 0.5, 0.8333, 0.1682], ["Ga", 0.5, 0.3333, 0.1682], ["Ga", 0.6667, 0.6667, 0.1682], ["Ga", 0.8333, 1.0, 0.1682], ["Ga", 0.6667, 0.1667, 0.1682], ["Ga", 0.8333, 0.5, 0.1682], ["Ga", 0.0, 0.8333, 0.1682], ["Ga", 1.0, 0.3333, 0.1682], ["N", 0.0, 0.5, 0.1821], ["N", 0.1667, 0.8333, 0.1821], ["N", 0.0, 0.0, 0.1821], ["N", 0.1667, 0.3333, 0.1821], ["N", 0.3333, 0.6667, 0.1821], ["N", 0.3333, 0.1667, 0.1821], ["N", 0.5, 0.5, 0.1821], ["N", 0.6667, 0.8333, 0.1821], ["N", 0.5, 0.0, 0.1821], ["N", 0.6667, 0.3333, 0.1821], ["N", 0.8333, 0.6667, 0.1821], ["N", 0.8333, 0.1667, 0.1821], ["Ga", 0.0, 0.5, 0.2243], ["Ga", 0.1667, 0.8333, 0.2243], ["Ga", 0.0, 0.0, 0.2243], ["Ga", 0.1667, 0.3333, 0.2243], ["Ga", 0.3333, 0.6667, 0.2243], ["Ga", 0.3333, 0.1667, 0.2243], ["Ga", 0.5, 0.5, 0.2243], ["Ga", 0.6667, 0.8333, 0.2243], ["Ga", 0.5, 0.0, 0.2243], ["Ga", 0.6667, 0.3333, 0.2243], ["Ga", 0.8333, 0.6667, 0.2243], ["Ga", 0.8333, 0.1667, 0.2243], ["N", 0.1667, 0.6667, 0.2381], ["N", 0.3333, 1.0, 0.2381], ["N", 0.1667, 0.1667, 0.2381], ["N", 0.3333, 0.5, 0.2381], ["N", 0.5, 0.8333, 0.2381], ["N", 0.5, 0.3333, 0.2381], ["N", 0.6667, 0.6667, 0.2381], ["N", 0.8333, 1.0, 0.2381], ["N", 0.6667, 0.1667, 0.2381], ["N", 0.8333, 0.5, 0.2381], ["N", 0.0, 0.8333, 0.2381], ["N", 1.0, 0.3333, 0.2381], ["H", 0.3333, 1.0, 0.2602], ["H", 0.1667, 0.1667, 0.2602], ["H", 0.3333, 0.5, 0.2602], ["H", 0.5, 0.8333, 0.2602], ["H", 0.6667, 0.6667, 0.2602], ["H", 0.6667, 0.1667, 0.2602], ["H", 0.8333, 0.5, 0.2602], ["H", 0.0, 0.8333, 0.2602], ["H", 1.0, 0.3333, 0.2602], ["Zr", 0.0231, 0.7021, 0.67], ["N", 0.2467, 0.2562, 0.7918], ["O", 0.5421, 0.6663, 0.8648], ["O", 0.3832, 0.1365, 0.7025], ["Zr", 0.3517, 0.9851, 0.6763], ["O", 0.5332, 0.3561, 0.7858], ["O", 0.7836, 0.1205, 0.645], ["O", 0.0137, 0.5459, 0.9609], ["O", 0.8678, 0.7251, 0.9051], ["O", 0.5045, 0.0134, 0.9623], ["O", 0.0204, 0.5595, 0.816], ["Si", 0.1437, 0.139, 0.659], ["N", 0.5415, 0.06, 0.7781], ["N", 0.3972, 0.2817, 0.8978], ["Zr", 0.6782, 0.0496, 0.9244], ["O", 0.167, 0.2528, 0.8481], ["Si", 0.3313, 0.6934, 0.7063], ["O", 0.0893, 0.0923, 0.6917], ["Si", 0.0453, 0.9421, 0.7147], ["O", 0.7988, 0.2169, 0.962], ["O", 0.3582, 0.584, 0.6859], ["O", 0.792, 0.056, 0.7852], ["O", 0.4405, 0.541, 0.776], ["Si", 0.4444, 0.6878, 0.7705], ["O", 0.8445, 0.5453, 0.7569], ["Si", 0.3638, 0.0094, 0.95], ["N", 0.0177, 0.2965, 0.8083], ["O", 0.1433, 0.8933, 0.6952], ["O", 0.8285, 0.3167, 0.788], ["O", 0.3539, 0.1453, 0.9631], ["Si", 0.9858, 0.6926, 0.763], ["O", 0.9725, 0.2405, 0.7483], ["Si", 0.2077, 0.8339, 0.8736], ["O", 0.1627, 0.616, 0.6988], ["Zr", 0.6385, 0.2803, 0.7642], ["Si", 0.6531, 0.1461, 0.6541], ["O", 0.3894, 0.687, 0.7378], ["O", 0.3348, 0.2768, 0.7406], ["O", 0.2849, 0.0454, 0.7697], ["Si", 0.0511, 0.7197, 0.8226], ["O", 0.2056, 0.832, 0.6455], ["O", 0.8628, 0.5665, 0.6967], ["O", 0.7605, 0.2524, 0.7328], ["Si", 0.0179, 0.2254, 0.9333], ["O", 0.3933, 0.8521, 0.6967], ["O", 0.0029, 0.5218, 0.649], ["Zr", 0.5344, 0.8489, 0.8645], ["O", 0.4558, 0.4635, 0.8277], ["O", 0.3433, 0.8227, 0.8655], ["O", 0.1542, 0.2892, 0.6505], ["Si", 0.872, 0.2093, 0.7197], ["O", 0.7124, 0.7167, 0.8226], ["Si", 0.9714, 0.6714, 0.8918], ["O", 0.507, 0.8324, 0.9151], ["O", 0.5243, 0.1797, 0.8658], ["Zr", 0.4875, 0.3328, 0.9389], ["O", 0.0159, 0.3722, 0.9273], ["Zr", 0.7607, 0.6363, 0.7249], ["Zr", 0.8288, 0.9598, 0.672], ["Si", 0.2289, 0.1497, 0.7616], ["O", 0.3609, 0.7335, 0.7918], ["O", 0.2107, 0.8447, 0.8184], ["O", 0.5059, 0.5391, 0.6447], ["O", 0.6501, 0.3427, 0.9648], ["Zr", 0.1737, 0.5887, 0.926], ["O", 0.8347, 0.3423, 0.845], ["Si", 0.6177, 0.9735, 0.7913], ["O", 0.9401, 0.3258, 0.6939], ["O", 0.4996, 0.0248, 0.6414], ["O", 0.9843, 0.7898, 0.7368], ["O", 0.4014, 0.3758, 0.6888], ["Si", 0.5998, 0.5903, 0.8432], ["O", 0.6029, 0.8278, 0.776], ["Si", 0.3912, 0.1313, 0.8865], ["O", 0.414, 0.0612, 0.9171], ["Zr", 0.8202, 0.8562, 0.7934], ["O", 0.8115, 0.6778, 0.96], ["O", 0.7055, 0.2435, 0.9106], ["O", 0.2746, 0.1244, 0.6466], ["O", 0.9992, 0.0394, 0.8093], ["O", 0.6805, 0.4773, 0.9212], ["O", 0.2353, 0.5427, 0.635], ["Si", 0.9359, 0.3909, 0.8175], ["O", 0.6744, 0.5093, 0.858], ["Si", 0.4176, 0.4023, 0.7942], ["O", 0.2267, 0.8698, 0.9606], ["O", 0.679, 0.8382, 0.6473], ["Si", 0.4347, 0.2931, 0.7136], ["N", 0.0359, 0.7396, 0.8584], ["O", 0.6399, 0.8581, 0.9618], ["O", 0.0828, 0.0457, 0.744], ["Si", 0.4793, 0.5382, 0.6783], ["O", 0.8938, 0.7095, 0.6439], ["N", 0.6903, 0.3138, 0.6486], ["Zr", 0.706, 0.3564, 0.8723], ["O", 0.6167, 0.129, 0.6879], ["O", 0.9612, 0.7474, 0.7966], ["Si", 0.7415, 0.6436, 0.9285], ["Si", 0.1082, 0.2053, 0.8156], ["O", 0.601, 0.9354, 0.8254], ["O", 0.2674, 0.5238, 0.8997], ["Si", 0.9063, 0.2211, 0.78], ["Zr", 0.129, 0.4615, 0.6697], ["O", 0.8968, 0.5028, 0.8975], ["O", 0.8837, 0.8485, 0.6996], ["N", 0.1392, 0.7364, 0.9057], ["N", 0.6069, 0.3751, 0.7238], ["O", 0.0682, 0.222, 0.9668], ["Zr", 0.7415, 0.3542, 0.6937], ["O", 0.4385, 0.4391, 0.9637], ["O", 0.3638, 0.6584, 0.9568], ["O", 0.9961, 0.0225, 0.6424], ["O", 0.1344, 0.2316, 0.9116], ["O", 0.2487, 0.9989, 0.8746], ["Zr", 0.3135, 0.8883, 0.7817], ["Zr", 0.8268, 0.39, 0.9396], ["O", 0.7598, 0.7429, 0.7595], ["O", 0.143, 0.7233, 0.7636], ["O", 0.6013, 0.6592, 0.9276], ["O", 0.872, 0.084, 0.9274], ["Zr", 0.2669, 0.3529, 0.883], ["Si", 0.5232, 0.7412, 0.9401], ["O", 0.6092, 0.6294, 0.6993], ["O", 0.8111, 0.0554, 0.7073], ["O", 0.6806, 0.0175, 0.883]]}, "structure_after_r2scan": {"lattice_angstrom": [[9.567, 5.524, 0.0], [-9.567, 5.524, 0.0], [0.0, 0.0, 46.311]], "sites_fractional": [["Ga", 0.0012, 0.5037, 0.6076], ["Ga", 0.172, 0.8339, 0.606], ["Ga", 0.9992, 0.9994, 0.6021], ["Ga", 0.1728, 0.3385, 0.6072], ["Ga", 0.3256, 0.6549, 0.6042], ["Ga", 0.3303, 0.1636, 0.6063], ["Ga", 0.5031, 0.5023, 0.6067], ["Ga", 0.6655, 0.8289, 0.6074], ["Ga", 0.4972, 0.9967, 0.6014], ["Ga", 0.6721, 0.3348, 0.6091], ["Ga", 0.84, 0.6712, 0.6059], ["Ga", 0.8303, 0.1605, 0.605], ["N", 0.1641, 0.6659, 0.591], ["N", 0.3323, 0.0013, 0.5909], ["N", 0.1679, 0.17, 0.5917], ["N", 0.3373, 0.4943, 0.5903], ["N", 0.4963, 0.8256, 0.5928], ["N", 0.5015, 0.3316, 0.5946], ["N", 0.6711, 0.6669, 0.5924], ["N", 0.8298, 0.9956, 0.591], ["N", 0.6676, 0.1665, 0.591], ["N", 0.8343, 0.5006, 0.5928], ["N", 0.007, 0.8369, 0.5911], ["N", 0.0006, 0.333, 0.5945], ["Ga", 0.1656, 0.6666, 0.5496], ["Ga", 0.3319, 0.0002, 0.5493], ["Ga", 0.1677, 0.1683, 0.5498], ["Ga", 0.3339, 0.4985, 0.5493], ["Ga", 0.4998, 0.8313, 0.55], ["Ga", 0.5007, 0.3334, 0.5513], ["Ga", 0.6674, 0.6667, 0.5504], ["Ga", 0.832, 0.9992, 0.5494], ["Ga", 0.6675, 0.1682, 0.5495], ["Ga", 0.8333, 0.4998, 0.5507], ["Ga", 0.001, 0.8331, 0.5495], ["Ga", 0.0006, 0.334, 0.5509], ["N", 0.0, 0.5, 0.536], ["N", 0.1667, 0.8333, 0.536], ["N", 0.0, 0.0, 0.536], ["N", 0.1667, 0.3333, 0.536], ["N", 0.3333, 0.6667, 0.536], ["N", 0.3333, 0.1667, 0.536], ["N", 0.5, 0.5, 0.536], ["N", 0.6667, 0.8333, 0.536], ["N", 0.5, 0.0, 0.536], ["N", 0.6667, 0.3333, 0.536], ["N", 0.8333, 0.6667, 0.536], ["N", 0.8333, 0.1667, 0.536], ["Ga", 0.0, 0.5, 0.4937], ["Ga", 0.1667, 0.8333, 0.4937], ["Ga", 0.0, 0.0, 0.4937], ["Ga", 0.1667, 0.3333, 0.4937], ["Ga", 0.3333, 0.6667, 0.4937], ["Ga", 0.3333, 0.1667, 0.4937], ["Ga", 0.5, 0.5, 0.4937], ["Ga", 0.6667, 0.8333, 0.4937], ["Ga", 0.5, 0.0, 0.4937], ["Ga", 0.6667, 0.3333, 0.4937], ["Ga", 0.8333, 0.6667, 0.4937], ["Ga", 0.8333, 0.1667, 0.4937], ["N", 0.1667, 0.6667, 0.4799], ["N", 0.3333, 1.0, 0.4799], ["N", 0.1667, 0.1667, 0.4799], ["N", 0.3333, 0.5, 0.4799], ["N", 0.5, 0.8333, 0.4799], ["N", 0.5, 0.3333, 0.4799], ["N", 0.6667, 0.6667, 0.4799], ["N", 0.8333, 1.0, 0.4799], ["N", 0.6667, 0.1667, 0.4799], ["N", 0.8333, 0.5, 0.4799], ["N", 0.0, 0.8333, 0.4799], ["N", 1.0, 0.3333, 0.4799], ["Ga", 0.1667, 0.6667, 0.4376], ["Ga", 0.3333, 1.0, 0.4376], ["Ga", 0.1667, 0.1667, 0.4376], ["Ga", 0.3333, 0.5, 0.4376], ["Ga", 0.5, 0.8333, 0.4376], ["Ga", 0.5, 0.3333, 0.4376], ["Ga", 0.6667, 0.6667, 0.4376], ["Ga", 0.8333, 1.0, 0.4376], ["Ga", 0.6667, 0.1667, 0.4376], ["Ga", 0.8333, 0.5, 0.4376], ["Ga", 0.0, 0.8333, 0.4376], ["Ga", 1.0, 0.3333, 0.4376], ["N", 0.0, 0.5, 0.4238], ["N", 0.1667, 0.8333, 0.4238], ["N", 0.0, 0.0, 0.4238], ["N", 0.1667, 0.3333, 0.4238], ["N", 0.3333, 0.6667, 0.4238], ["N", 0.3333, 0.1667, 0.4238], ["N", 0.5, 0.5, 0.4238], ["N", 0.6667, 0.8333, 0.4238], ["N", 0.5, 0.0, 0.4238], ["N", 0.6667, 0.3333, 0.4238], ["N", 0.8333, 0.6667, 0.4238], ["N", 0.8333, 0.1667, 0.4238], ["Ga", 0.0, 0.5, 0.3815], ["Ga", 0.1667, 0.8333, 0.3815], ["Ga", 0.0, 0.0, 0.3815], ["Ga", 0.1667, 0.3333, 0.3815], ["Ga", 0.3333, 0.6667, 0.3815], ["Ga", 0.3333, 0.1667, 0.3815], ["Ga", 0.5, 0.5, 0.3815], ["Ga", 0.6667, 0.8333, 0.3815], ["Ga", 0.5, 0.0, 0.3815], ["Ga", 0.6667, 0.3333, 0.3815], ["Ga", 0.8333, 0.6667, 0.3815], ["Ga", 0.8333, 0.1667, 0.3815], ["N", 0.1667, 0.6667, 0.3677], ["N", 0.3333, 1.0, 0.3677], ["N", 0.1667, 0.1667, 0.3677], ["N", 0.3333, 0.5, 0.3677], ["N", 0.5, 0.8333, 0.3677], ["N", 0.5, 0.3333, 0.3677], ["N", 0.6667, 0.6667, 0.3677], ["N", 0.8333, 1.0, 0.3677], ["N", 0.6667, 0.1667, 0.3677], ["N", 0.8333, 0.5, 0.3677], ["N", 0.0, 0.8333, 0.3677], ["N", 1.0, 0.3333, 0.3677], ["H", 0.3333, 1.0, 0.3457], ["H", 0.1667, 0.1667, 0.3457], ["H", 0.3333, 0.5, 0.3457], ["H", 0.5, 0.8333, 0.3457], ["H", 0.6667, 0.6667, 0.3457], ["H", 0.6667, 0.1667, 0.3457], ["H", 0.8333, 0.5, 0.3457], ["H", 0.0, 0.8333, 0.3457], ["H", 1.0, 0.3333, 0.3457], ["Ga", 0.0049, 0.5077, 0.9998], ["Ga", 0.1724, 0.8377, 0.9986], ["Ga", 0.0046, 0.0145, 0.001], ["Ga", 0.1574, 0.3213, 0.9995], ["Ga", 0.3375, 0.6656, 0.9982], ["Ga", 0.3388, 0.1645, 0.0026], ["Ga", 0.4921, 0.4922, 0.0005], ["Ga", 0.6656, 0.8343, 0.0001], ["Ga", 0.5047, 0.0002, 0.0022], ["Ga", 0.6658, 0.3318, 0.0033], ["Ga", 0.8294, 0.6663, 0.9982], ["Ga", 0.8327, 0.174, 0.9987], ["N", 0.1737, 0.672, 0.0127], ["N", 0.3361, 0.9984, 0.0155], ["N", 0.174, 0.1672, 0.0153], ["N", 0.3246, 0.4944, 0.0128], ["N", 0.4985, 0.8299, 0.0144], ["N", 0.4996, 0.333, 0.0159], ["N", 0.6616, 0.6644, 0.0129], ["N", 0.8332, 0.0041, 0.0124], ["N", 0.6669, 0.166, 0.0159], ["N", 0.8362, 0.5049, 0.0139], ["N", 0.0009, 0.8389, 0.0106], ["N", 0.0002, 0.3376, 0.0137], ["Ga", 0.1684, 0.6676, 0.0553], ["Ga", 0.3337, 0.9995, 0.0567], ["Ga", 0.1681, 0.1673, 0.057], ["Ga", 0.3315, 0.4993, 0.0555], ["Ga", 0.499, 0.8323, 0.0562], ["Ga", 0.4999, 0.3335, 0.0571], ["Ga", 0.6659, 0.6661, 0.0555], ["Ga", 0.8328, 0.0009, 0.0557], ["Ga", 0.6667, 0.1664, 0.057], ["Ga", 0.8343, 0.5012, 0.0559], ["Ga", 0.0004, 0.8339, 0.0549], ["Ga", 0.9998, 0.3341, 0.0557], ["N", 0.0, 0.5, 0.0699], ["N", 0.1667, 0.8333, 0.0699], ["N", 0.0, 0.0, 0.0699], ["N", 0.1667, 0.3333, 0.0699], ["N", 0.3333, 0.6667, 0.0699], ["N", 0.3333, 0.1667, 0.0699], ["N", 0.5, 0.5, 0.0699], ["N", 0.6667, 0.8333, 0.0699], ["N", 0.5, 0.0, 0.0699], ["N", 0.6667, 0.3333, 0.0699], ["N", 0.8333, 0.6667, 0.0699], ["N", 0.8333, 0.1667, 0.0699], ["Ga", 0.0, 0.5, 0.1122], ["Ga", 0.1667, 0.8333, 0.1122], ["Ga", 0.0, 0.0, 0.1122], ["Ga", 0.1667, 0.3333, 0.1122], ["Ga", 0.3333, 0.6667, 0.1122], ["Ga", 0.3333, 0.1667, 0.1122], ["Ga", 0.5, 0.5, 0.1122], ["Ga", 0.6667, 0.8333, 0.1122], ["Ga", 0.5, 0.0, 0.1122], ["Ga", 0.6667, 0.3333, 0.1122], ["Ga", 0.8333, 0.6667, 0.1122], ["Ga", 0.8333, 0.1667, 0.1122], ["N", 0.1667, 0.6667, 0.126], ["N", 0.3333, 1.0, 0.126], ["N", 0.1667, 0.1667, 0.126], ["N", 0.3333, 0.5, 0.126], ["N", 0.5, 0.8333, 0.126], ["N", 0.5, 0.3333, 0.126], ["N", 0.6667, 0.6667, 0.126], ["N", 0.8333, 1.0, 0.126], ["N", 0.6667, 0.1667, 0.126], ["N", 0.8333, 0.5, 0.126], ["N", 0.0, 0.8333, 0.126], ["N", 1.0, 0.3333, 0.126], ["Ga", 0.1667, 0.6667, 0.1682], ["Ga", 0.3333, 1.0, 0.1682], ["Ga", 0.1667, 0.1667, 0.1682], ["Ga", 0.3333, 0.5, 0.1682], ["Ga", 0.5, 0.8333, 0.1682], ["Ga", 0.5, 0.3333, 0.1682], ["Ga", 0.6667, 0.6667, 0.1682], ["Ga", 0.8333, 1.0, 0.1682], ["Ga", 0.6667, 0.1667, 0.1682], ["Ga", 0.8333, 0.5, 0.1682], ["Ga", 0.0, 0.8333, 0.1682], ["Ga", 1.0, 0.3333, 0.1682], ["N", 0.0, 0.5, 0.1821], ["N", 0.1667, 0.8333, 0.1821], ["N", 0.0, 0.0, 0.1821], ["N", 0.1667, 0.3333, 0.1821], ["N", 0.3333, 0.6667, 0.1821], ["N", 0.3333, 0.1667, 0.1821], ["N", 0.5, 0.5, 0.1821], ["N", 0.6667, 0.8333, 0.1821], ["N", 0.5, 0.0, 0.1821], ["N", 0.6667, 0.3333, 0.1821], ["N", 0.8333, 0.6667, 0.1821], ["N", 0.8333, 0.1667, 0.1821], ["Ga", 0.0, 0.5, 0.2243], ["Ga", 0.1667, 0.8333, 0.2243], ["Ga", 0.0, 0.0, 0.2243], ["Ga", 0.1667, 0.3333, 0.2243], ["Ga", 0.3333, 0.6667, 0.2243], ["Ga", 0.3333, 0.1667, 0.2243], ["Ga", 0.5, 0.5, 0.2243], ["Ga", 0.6667, 0.8333, 0.2243], ["Ga", 0.5, 0.0, 0.2243], ["Ga", 0.6667, 0.3333, 0.2243], ["Ga", 0.8333, 0.6667, 0.2243], ["Ga", 0.8333, 0.1667, 0.2243], ["N", 0.1667, 0.6667, 0.2381], ["N", 0.3333, 1.0, 0.2381], ["N", 0.1667, 0.1667, 0.2381], ["N", 0.3333, 0.5, 0.2381], ["N", 0.5, 0.8333, 0.2381], ["N", 0.5, 0.3333, 0.2381], ["N", 0.6667, 0.6667, 0.2381], ["N", 0.8333, 1.0, 0.2381], ["N", 0.6667, 0.1667, 0.2381], ["N", 0.8333, 0.5, 0.2381], ["N", 0.0, 0.8333, 0.2381], ["N", 1.0, 0.3333, 0.2381], ["H", 0.3333, 1.0, 0.2602], ["H", 0.1667, 0.1667, 0.2602], ["H", 0.3333, 0.5, 0.2602], ["H", 0.5, 0.8333, 0.2602], ["H", 0.6667, 0.6667, 0.2602], ["H", 0.6667, 0.1667, 0.2602], ["H", 0.8333, 0.5, 0.2602], ["H", 0.0, 0.8333, 0.2602], ["H", 1.0, 0.3333, 0.2602], ["Zr", 0.0226, 0.698, 0.6703], ["N", 0.2454, 0.2467, 0.7917], ["O", 0.5511, 0.6625, 0.8642], ["O", 0.3847, 0.1306, 0.7023], ["Zr", 0.3548, 0.978, 0.6767], ["O", 0.5307, 0.3474, 0.7853], ["O", 0.7829, 0.1156, 0.6444], ["O", 0.0153, 0.535, 0.9603], ["O", 0.8733, 0.7148, 0.9047], ["O", 0.5012, 0.0031, 0.9622], ["O", 0.0232, 0.5513, 0.8146], ["Si", 0.1454, 0.1369, 0.659], ["N", 0.5436, 0.0518, 0.7781], ["N", 0.3964, 0.2681, 0.8979], ["Zr", 0.6757, 0.0376, 0.924], ["O", 0.162, 0.2364, 0.8483], ["Si", 0.3279, 0.6848, 0.7073], ["O", 0.0928, 0.0884, 0.6915], ["Si", 0.0483, 0.9357, 0.7147], ["O", 0.7961, 0.2038, 0.9619], ["O", 0.3557, 0.5733, 0.6878], ["O", 0.7938, 0.0488, 0.7824], ["O", 0.4368, 0.5325, 0.7768], ["Si", 0.4403, 0.6793, 0.7716], ["O", 0.848, 0.5396, 0.756], ["Si", 0.3633, 0.0034, 0.9495], ["N", 0.017, 0.2867, 0.8081], ["O", 0.1474, 0.8897, 0.6948], ["O", 0.8281, 0.3084, 0.7878], ["O", 0.3578, 0.1423, 0.9624], ["Si", 0.989, 0.6861, 0.7625], ["O", 0.9772, 0.2412, 0.7478], ["Si", 0.213, 0.8223, 0.8726], ["O", 0.1609, 0.6115, 0.6987], ["Zr", 0.636, 0.2686, 0.7646], ["Si", 0.6523, 0.1399, 0.6541], ["O", 0.3795, 0.6772, 0.7393], ["O", 0.331, 0.2714, 0.7398], ["O", 0.2913, 0.0421, 0.7681], ["Si", 0.0521, 0.7105, 0.822], ["O", 0.2054, 0.8288, 0.6453], ["O", 0.8576, 0.5589, 0.6954], ["O", 0.7585, 0.2436, 0.7325], ["Si", 0.0127, 0.2039, 0.9342], ["O", 0.3957, 0.8426, 0.6963], ["O", 0.0034, 0.5184, 0.6485], ["Zr", 0.5408, 0.8419, 0.8635], ["O", 0.4539, 0.4523, 0.8282], ["O", 0.3481, 0.8119, 0.8635], ["O", 0.1551, 0.2872, 0.6496], ["Si", 0.8741, 0.2059, 0.7195], ["O", 0.7083, 0.6972, 0.8204], ["Si", 0.9784, 0.6614, 0.8919], ["O", 0.5085, 0.8202, 0.9141], ["O", 0.5271, 0.1715, 0.8652], ["Zr", 0.4905, 0.3299, 0.9384], ["O", 0.016, 0.3532, 0.9285], ["Zr", 0.7612, 0.6295, 0.7248], ["Zr", 0.83, 0.9533, 0.6722], ["Si", 0.2298, 0.1436, 0.7612], ["O", 0.3636, 0.7304, 0.7935], ["O", 0.2097, 0.8405, 0.8182], ["O", 0.5036, 0.5377, 0.6448], ["O", 0.6525, 0.3375, 0.9644], ["Zr", 0.1727, 0.5735, 0.9253], ["O", 0.8373, 0.338, 0.8449], ["Si", 0.6216, 0.9653, 0.7905], ["O", 0.9395, 0.3212, 0.6935], ["O", 0.499, 0.0184, 0.6411], ["O", 0.9887, 0.7815, 0.7357], ["O", 0.4042, 0.3681, 0.6878], ["Si", 0.6003, 0.579, 0.8428], ["O", 0.6008, 0.8183, 0.7748], ["Si", 0.3937, 0.1199, 0.8862], ["O", 0.4157, 0.048, 0.9165], ["Zr", 0.8188, 0.848, 0.7933], ["O", 0.8112, 0.664, 0.9594], ["O", 0.706, 0.2339, 0.9107], ["O", 0.2752, 0.1224, 0.646], ["O", 0.9976, 0.0294, 0.8087], ["O", 0.6824, 0.4673, 0.9194], ["O", 0.2451, 0.5538, 0.6367], ["Si", 0.9373, 0.3829, 0.8171], ["O", 0.6757, 0.4989, 0.8575], ["Si", 0.4154, 0.3928, 0.7945], ["O", 0.2223, 0.8677, 0.9601], ["O", 0.6822, 0.8352, 0.6468], ["Si", 0.4341, 0.2865, 0.7135], ["N", 0.0393, 0.7253, 0.8581], ["O", 0.6381, 0.8457, 0.9613], ["O", 0.0832, 0.0379, 0.7439], ["Si", 0.4784, 0.532, 0.6786], ["O", 0.8974, 0.708, 0.6434], ["N", 0.688, 0.3069, 0.6487], ["Zr", 0.7078, 0.348, 0.8725], ["O", 0.6148, 0.1198, 0.6877], ["O", 0.9624, 0.7383, 0.796], ["Si", 0.7451, 0.6338, 0.9275], ["Si", 0.106, 0.194, 0.8154], ["O", 0.6175, 0.9271, 0.8246], ["O", 0.265, 0.5071, 0.8992], ["Si", 0.9079, 0.2149, 0.7794], ["Zr", 0.1305, 0.4587, 0.6694], ["O", 0.9056, 0.4929, 0.8984], ["O", 0.8885, 0.8432, 0.6988], ["N", 0.1473, 0.7262, 0.905], ["N", 0.6061, 0.3682, 0.7238], ["O", 0.0578, 0.1935, 0.9685], ["Zr", 0.7396, 0.347, 0.6938], ["O", 0.4383, 0.4353, 0.963], ["O", 0.3633, 0.65, 0.956], ["O", 0.997, 0.0211, 0.6423], ["O", 0.1317, 0.2103, 0.9133], ["O", 0.2528, 0.9873, 0.8737], ["Zr", 0.3148, 0.884, 0.782], ["Zr", 0.8281, 0.3778, 0.9396], ["O", 0.7684, 0.7448, 0.7583], ["O", 0.1473, 0.7188, 0.7631], ["O", 0.6047, 0.6499, 0.9266], ["O", 0.8669, 0.0648, 0.9274], ["Zr", 0.2585, 0.3315, 0.8836], ["Si", 0.5236, 0.7294, 0.9393], ["O", 0.6111, 0.6248, 0.6988], ["O", 0.8155, 0.0521, 0.7071], ["O", 0.6819, 0.0124, 0.8827]]}, "definitions": "The barrier for holes is the channel's valence edge less the insulator's, and that for electrons is the insulator's conduction edge less the channel's. By our own rule, the glass's valence edge passes over one filled level for every 20 anions, which in oxides usually puts it 0.2 to 0.7 eV under the highest, and with nitrogen can put it further. Its conduction edge passes over up to as many empty levels that are spread over fewer than ten atoms.", "run_times": ["r²SCAN and HSE06 on the channel's crystal (4 atoms): 11 s on 16 vCPUs (Intel Xeon).", "melt, quench and vibrations of the glass with PET-MAD, 6 runs (110 atoms): 1,999 to 2,077 s each on 4 vCPUs (AMD EPYC).", "r²SCAN relaxation of the glass in the DFT code, 6 runs (110 atoms): 209 to 580 s each on 16 vCPUs (Intel Xeon).", "levels of the glass in the DFT code, once with HSE06 and twice with dielectric-dependent PBE0, 6 runs (110 atoms): 206 to 447 s each on 16 vCPUs (AMD EPYC, Intel Xeon).", "melt and quench of the insulator on the channel with PET-MAD, 10 runs (293 atoms): 727 to 2,037 s each on 16 vCPUs (AMD EPYC, Intel Xeon).", "r²SCAN relaxation of the stack in the DFT code, 10 runs (383 atoms): 413 to 1,326 s each on 16 vCPUs (AMD EPYC, Intel Xeon)."]}